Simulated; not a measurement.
{"formula": "K2Ca(CO3)2", "space_group": "R-3m", "property": "relaxed structure and ground state", "method": {"name": "r²SCAN", "program": "dft", "in_general": "The crystal is relaxed with density functional theory in a plane-wave PAW code, using r²SCAN, a meta-GGA functional, with spin. DFT starts from a learned potential's guess (PET-MAD or PET-OMat) where that lies near the starting structure, and from the starting structure too where the guess goes far. A few collinear magnetic orders are tried wherever a moment survives, and the relaxation keeps the starting symmetry unless such an order lowers it. All this is at 0 K, for perfectly ordered crystals, without zero-point energy, spin–orbit coupling, a Hubbard U or long-range dispersion forces."}, "values": {"volume_Å3_per_atom": 13.67, "density_g_per_cm3": 2.63, "formation_energy_eV_per_atom": -2.175, "cohesive_energy_eV_per_atom": 5.45, "band_gap_eV": 5.14, "least_direct_gap_eV": 5.14, "magnetic_order": "none"}, "structure": {"cell": {"a": 5.381, "c": 17.994}, "sites": [["K", "6c", 0, 0, 0.2088], ["Ca", "3a", 0, 0, 0], ["C", "6c", 0, 0, 0.4125], ["O", "18h", 0.1382, 0.8618, 0.5871]], "relaxed_in": "r²SCAN", "starting_structure": "a measured one from the Crystallography Open Database", "before_relaxation": {"space_group": "R-3m", "cell": {"a": 5.382, "c": 18.156}, "sites": [["K", "6c", 0, 0, 0.2093], ["Ca", "3a", 0, 0, 0], ["C", "6c", 0, 0, 0.4117], ["O", "18h", 0.1378, 0.8622, 0.5875]]}}, "measured": ["Measured at an unlisted temperature: a = 5.382 Å and c = 18.156 Å (Effenberger and Langhof, Acta Crystallographica C, 1984; COD 9016684). The relaxed volume is 0.9% smaller. In the measured cell, the relaxed fractional coordinates put every atom within 0.02 Å of its measured place."], "notes_on_the_results": {"notes": ["Relaxed K₂Ca(CO₃)₂: space group R-3m, 11 atoms in the primitive cell, 13.67 Å³ per atom, 2.63 g/cm³", "Neighbours: K has 9 O (6 at 2.82 and 3 at 2.95 Å), 4 C (3 at 3.21 and 1 at 3.67 Å) and 3 K at 3.46 Å [3 more C at 3.88 Å]. Ca has 6 O at 2.31 Å [CaO₆ octahedron, angles 86 to 94°]. C has 3 O at 1.29 Å and 4 K (3 at 3.21 and 1 at 3.67 Å). O has 1 C at 1.29 Å, 1 Ca at 2.31 Å and 3 K (2 at 2.82 and 1 at 2.95 Å). The shortest K–Ca distance is 3.76 Å.", "Formation energy: −2.175 eV per atom, from bcc K (space group Im-3m), fcc Ca (space group Fm-3m), graphite (space group P6_3/mmc) and O₂ molecules.", "Magnetism: no moments survive from a start with parallel spins.", "Band gap (r²SCAN): 5.14 eV, direct, at Γ."]}, "run_times": {"this_calculation": ["r²SCAN single point, 2 runs (11 atoms): 8 s (245 k-points) and 10 s (108 k-points, spin-polarised) on 4 vCPUs (AMD EPYC).", "r²SCAN relaxation (11 atoms, 108 k-points, 6 steps): 10 s on 4 vCPUs (AMD EPYC).", "r²SCAN single point with band energies, 2 runs (11 atoms, 108 k-points): 6 s (bands at 13 k-points) and 8 s (bands at 60 k-points) on 4 vCPUs (AMD EPYC).", "Together these used 2.8 vCPU-minutes."]}}